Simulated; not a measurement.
{"formula": "Y5ScZn4", "space_group": "Pmmm", "property": "magnetic ground state among collinear orders", "method": {"name": "r²SCAN", "program": "dft", "known_error": "On metals with no moment on V to Ni or in an f shell in our tests, it told rightly whether a magnet has a net moment or is an antiferromagnet in 4 of 7, gave moments to 7 of 18 that have no magnetic order, and made weak magnets' moments several times too large. Its competing phases and elements may have used any of our builds. Put on one zero, their energies agreed within 0.13 meV per atom in nine of ten, but about one magnetic run in fifty ended in another state."}, "notes": ["The moments are spins alone, and a site's is that within a sphere whose radius is about 0.4 of its atom's shortest bond.", "A label such as Y9 counts that element's sites, in the structure's order.", "The polarisation is averaged over about 0.1 eV.", "r²SCAN can give a metal moments that are too large, or that the real one lacks, and can choose the wrong order."], "caution": "Some of these results are doubtful; see the notes after them.", "structure": {"cell": {"a": 3.545, "b": 14.253, "c": 19.062}, "sites": [["Y", "1a", 0, 0, 0], ["Y", "1e", 0, 0.5, 0], ["Y", "2m", 0, 0.25, 0], ["Y", "2q", 0, 0, 0.1873], ["Y", "2q", 0, 0, 0.3728], ["Y", "2r", 0, 0.5, 0.1875], ["Y", "2r", 0, 0.5, 0.3733], ["Y", "4u", 0, 0.2503, 0.187], ["Y", "4u", 0, 0.2497, 0.3754], ["Sc", "2p", 0.5, 0.1171, 0.5], ["Sc", "2p", 0.5, 0.3799, 0.5], ["Zn", "4v", 0.5, 0.1252, 0.0946], ["Zn", "4v", 0.5, 0.1262, 0.281], ["Zn", "4v", 0.5, 0.374, 0.2823], ["Zn", "4v", 0.5, 0.375, 0.0941]], "relaxed_in": "r²SCAN", "starting_structure": "a calculated one from the Alexandria database"}, "values": {"magnetic_order": "ferrimagnetic", "kind_of_order_is_decided_in_this_method": true, "net_moment_μB_per_formula_unit": 0.5, "magnetisation_T": 0.024, "site_moments_μB": {"Y9": 0.12, "Y7": 0.2, "Y5": -0.24, "Sc2": 0.78, "Sc1": -0.52}, "spin_polarisation_at_fermi_level_percent": 6, "list_of_orders": [{"order": "spins opposed in none of the Sc–Sc pairs at 3.56 Å and all at 19.02 Å", "energy_meV_per_magnetic_atom": -2.3}, {"order": "spins opposed in none of the Sc–Sc pairs at 3.56 Å and half at 19.02 Å", "energy_meV_per_magnetic_atom": -0.5}, {"order": "parallel spins", "energy_meV_per_magnetic_atom": 0}, {"order": "the ground state's order (spins opposed in 1/4 of the Sc–Sc pairs at 3.56 Å and none at 19.02 Å)", "energy_meV_per_magnetic_atom": 19.4}]}, "ground_state": {"method": "r²SCAN", "program": "dft", "energy_above_hull_meV_per_atom": 29}, "notes_on_the_results": {"notes": ["By their coarse meshes of k-points, the list's energies can be several meV off.", "The crystal's relaxation began in space group P4/mmm with 10 atoms in the primitive cell, and didn't keep that symmetry.", "Spins are parallel out to 3.54 Å, and opposed in all of the Sc1–Sc2 pairs at 3.75 Å and in none of the Sc1–Sc1 pairs at 4.87 Å.", "This is the lowest state found from ten collinear starts. The list's distances and energies, per Sc, are from rougher runs with fewer k-points, on the structure relaxed from parallel spins. With the two compared states relaxed and with the full k-points, this state lies 5.8 meV per Sc below parallel spins. The order that is lowest in the list ends 10.3 meV per Sc above this one. The list leaves out further states, from +57 up.", "This order ends lower than in the list, after a relaxation that shifts atoms by up to 0.11 Å."]}}